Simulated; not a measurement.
{"formula": "Ba4YMn3O12", "space_group": "R-3m", "property": "Bader charges", "method": {"name": "r²SCAN+U (U = 1.7 eV on Mn), with Bader's analysis of the density", "program": "our DFT code", "known_error": "In our tests on over 100 crystals, our DFT code's and VASP's mean charges of an element differed by 0.01 e in the median, and by about 0.3 e at most, in perchlorates, where our DFT code's match a calculation with all the electrons."}, "notes": ["Sites are numbered by element in the order of the structure's list, and are given only where an element's atoms differ by 0.05 e or more.", "A Bader charge is not an oxidation state: in a salt it's usually smaller, and in an alloy it also counts how the atoms share the space.", "Our own script averages the atoms' charges, and gives any maximum of the density on a bond between two like atoms of a non-metal or metalloid to those atoms.", "Electrons between the atoms, as in an electride, count as an atom's unless the density has a maximum there.", "The remaining notes are on the crystal's structure and ground state.", "r²SCAN+U can choose the wrong magnetic order, or give one to a crystal that really has none."], "caution": "The crystal's structure or ground state is in some doubt; see the notes after the results.", "structure": {"cell": {"a": 5.81, "c": 28.509}, "sites": [["Ba", "6c", 0, 0, 0.1304], ["Ba", "6c", 0, 0, 0.2834], ["Y", "3a", 0, 0, 0], ["Mn", "3b", 0, 0, 0.5], ["Mn", "6c", 0, 0, 0.4114], ["O", "18h", 0.1462, 0.8538, 0.4579], ["O", "18h", 0.1548, 0.8452, 0.622]], "relaxed_in": "r²SCAN+U (U = 1.7 eV on Mn)", "starting_structure": "a guess, made by putting other elements into another crystal's structure, and relaxing or resizing it with learned potentials"}, "values": {"mean_charges_e": {"Ba": 1.61, "Y": 2.19, "Mn": 1.97, "O": -1.21}, "charges_of_unlike_sites_e": {"Mn1": 1.93, "Mn2": 1.99, "O1": -1.19, "O2": -1.24}, "mean_basin_volumes_Å3": {"Ba": 22.6, "Y": 11.6, "Mn": 6.5, "O": 13.0}}, "ground_state": {"method": "r²SCAN+U", "program": "our DFT code", "energy_above_hull_meV_per_atom": 12, "magnetic_order": "antiferromagnetic", "kind_of_order_is_decided_in_this_method": false}, "notes_on_the_results": {"notes": ["The remaining notes are on the crystal's structure and ground state.", "The magnetic order is undecided, since the lowest states are too close to rank with confidence.", "In its magnetic order, a distortion strains the crystal by up to 0.5% and shifts atoms by up to 0.02 Å, which is averaged out in the structure that is given.", "The ground state's Fermi level lies about 0.1 eV below a gap of about 2.8 eV, with 2 holes between them for every 40 atoms. A functional without exact exchange, or a high symmetry, can spread out a carrier that the real crystal traps.", "The crystal comes out as a metal with its U, which suits insulators: a U favours moments, and an order of charges or orbitals that would open a gap can be missed."]}, "run_times": {"this_property": ["Our DFT code, r²SCAN+U single point with Bader charges (40 atoms, 196 k-points, spin-polarised): 3.4 min on 16 vCPUs (AMD EPYC)."]}}